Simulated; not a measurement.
{"series": "Ions by the loss of Br from MBr2(CO)2, in the gas", "what_changes": "the central atom, M", "about": "These values are gathered from the members' own records, and the series may have further members that aren't given here. A pair of members is compared in the methods that have both. The methods disagree on it if two put it in opposite orders, each by more than any stated margin, and it's otherwise too close to tell if one is within that margin. Signs are counted likewise. A percentage is null where the mean size is within the margin. Agreement between methods doesn't show that they're right.", "quantities": [{"quantity": "the threshold at 0 K of dissociative attachment, with the electron on what is lost, in eV", "methods_and_checks": ["A threshold is the least energy that an electron has to bring for the parts at rest, with no barrier or resonance calculated, and a negative one means that the step gives out energy. Single points in PySCF, in a triple-zeta basis with diffuse functions (quadruple zeta for CCSD(T)), on ωB97X-D3(BJ) structures, with a shared spin–orbit shift and, unless the value is vertical, zero-point energy. A member may never have been made. Each ion has the lowest form that any start reached. Other isomers weren't searched for, and may lie lower. Thresholds of attachment aren't checked against measurements."], "members": [{"member": "e⁻ + MoBr2(CO)2 → MoBr(CO)2 + Br⁻", "note": "The methods disagree on the spin of MoBr(CO)2: the doublet is lower in B2GP-PLYP-D3(BJ), by up to 0.06 eV. The relaxed MoBr(CO)2 is taken as the quartet in every method.", "ωB97M-V": 0.1, "PBE0-D3(BJ)": 0.21, "r²SCAN-D4": 0.33, "B2GP-PLYP-D3(BJ)": 0.33, "CCSD(T)": 0.15}, {"member": "e⁻ + FeBr2(CO)2 → FeBr(CO)2 + Br⁻", "note": "The methods disagree on the spin of FeBr(CO)2: the doublet is lower in r²SCAN-D4 and B2GP-PLYP-D3(BJ), by up to 0.14 eV. The relaxed FeBr(CO)2 is taken as the quartet in every method. In the reference determinant of B2GP-PLYP-D3(BJ), FeBr(CO)2 is a mixture of spins (⟨S²⟩ is 4.08, against 3.75 for a pure quartet), which makes B2GP-PLYP-D3(BJ) less sure.", "ωB97M-V": -0.46, "PBE0-D3(BJ)": -0.55, "r²SCAN-D4": -0.76, "B2GP-PLYP-D3(BJ)": -0.49, "CCSD(T)": -0.38}, {"member": "e⁻ + RuBr2(CO)2 → RuBr(CO)2 + Br⁻", "ωB97M-V": -0.91, "PBE0-D3(BJ)": -0.8, "r²SCAN-D4": -0.72, "B2GP-PLYP-D3(BJ)": -0.73, "CCSD(T)": -0.81}, {"member": "e⁻ + PtBr2(CO)2 → PtBr(CO)2 + Br⁻", "ωB97M-V": -0.48, "PBE0-D3(BJ)": -0.41, "r²SCAN-D4": -0.44, "B2GP-PLYP-D3(BJ)": -0.32, "CCSD(T)": -0.39}], "agreement": {"margin": 0.05, "all methods": {"on_each_member's_sign": {"agree": 4, "disagree": 0}, "on_each_pair's_order": {"agree": 4, "disagree": 0, "too_close_to_tell": 2}}, "PBE0-D3(BJ) against ωB97M-V": {"on_each_member's_sign": {"agree": 4, "disagree": 0}, "on_each_pair's_order": {"agree": 5, "disagree": 0, "too_close_to_tell": 1}, "mean_difference": 0.05, "mean_absolute_difference_as_percent_of_the_mean_size": 19.5, "mean_absolute_difference_in_changes_between_members_as_percent_of_their_mean_size": 21.0}, "r²SCAN-D4 against ωB97M-V": {"on_each_member's_sign": {"agree": 4, "disagree": 0}, "on_each_pair's_order": {"agree": 4, "disagree": 0, "too_close_to_tell": 2}, "mean_difference": 0.04, "mean_absolute_difference_as_percent_of_the_mean_size": 39.0, "mean_absolute_difference_in_changes_between_members_as_percent_of_their_mean_size": 57.0}, "B2GP-PLYP-D3(BJ) against ωB97M-V": {"on_each_member's_sign": {"agree": 4, "disagree": 0}, "on_each_pair's_order": {"agree": 5, "disagree": 0, "too_close_to_tell": 1}, "mean_difference": 0.135, "mean_absolute_difference_as_percent_of_the_mean_size": 30.8, "mean_absolute_difference_in_changes_between_members_as_percent_of_their_mean_size": 26.2}, "CCSD(T) against ωB97M-V": {"on_each_member's_sign": {"agree": 4, "disagree": 0}, "on_each_pair's_order": {"agree": 5, "disagree": 0, "too_close_to_tell": 1}, "mean_difference": 0.08, "mean_absolute_difference_as_percent_of_the_mean_size": 16.4, "mean_absolute_difference_in_changes_between_members_as_percent_of_their_mean_size": 5.2}}}, {"quantity": "the threshold at 0 K of dissociative ionisation, in eV", "methods_and_checks": ["A threshold is the least energy that an electron has to bring for the parts at rest, with no barrier or resonance calculated, and a negative one means that the step gives out energy. Single points in PySCF, in a triple-zeta basis with diffuse functions (quadruple zeta for CCSD(T)), on ωB97X-D3(BJ) structures, with a shared spin–orbit shift and, unless the value is vertical, zero-point energy. A member may never have been made. Each ion has the lowest form that any start reached. Other isomers weren't searched for, and may lie lower. The check that follows covers only the members that are marked as within it. On 16 measured thresholds of dissociative ionisation (of halomethanes, three hydrides and three carbonyls), ωB97M-V is off by a mean of 0.25 eV (2.1%), which passes the limit of 3% that was set beforehand, as do its trends."], "members": [{"member": "e⁻ + MoBr2(CO)2 → MoBr(CO)2⁺ + Br + 2 e⁻", "note": "The quintet of MoBr(CO)2⁺ lies too close to its triplet to be sure of its spin.", "ωB97M-V": 11.08, "PBE0-D3(BJ)": 11.31, "r²SCAN-D4": 11.48, "B2GP-PLYP-D3(BJ)": 11.34, "CCSD(T)": 11.26}, {"member": "e⁻ + FeBr2(CO)2 → FeBr(CO)2⁺ + Br + 2 e⁻", "ωB97M-V": 10.49, "PBE0-D3(BJ)": 10.57, "r²SCAN-D4": 10.77, "B2GP-PLYP-D3(BJ)": 10.5, "CCSD(T)": 10.59}, {"member": "e⁻ + RuBr2(CO)2 → RuBr(CO)2⁺ + Br + 2 e⁻", "ωB97M-V": 10.9, "PBE0-D3(BJ)": 11.17, "r²SCAN-D4": 11.34, "B2GP-PLYP-D3(BJ)": 11.21, "CCSD(T)": 11.1}, {"member": "e⁻ + PtBr2(CO)2 → PtBr(CO)2⁺ + Br + 2 e⁻", "ωB97M-V": 11.11, "PBE0-D3(BJ)": 11.22, "r²SCAN-D4": 11.3, "B2GP-PLYP-D3(BJ)": 11.24, "CCSD(T)": 11.16}], "agreement": {"margin": 0.05, "all methods": {"on_each_member's_sign": {"agree": 4, "disagree": 0}, "on_each_pair's_order": {"agree": 4, "disagree": 0, "too_close_to_tell": 2}}, "PBE0-D3(BJ) against ωB97M-V": {"on_each_member's_sign": {"agree": 4, "disagree": 0}, "on_each_pair's_order": {"agree": 4, "disagree": 0, "too_close_to_tell": 2}, "mean_difference": 0.173, "mean_absolute_difference_as_percent_of_the_mean_size": 1.6, "mean_absolute_difference_in_changes_between_members_as_percent_of_their_mean_size": 33.8}, "r²SCAN-D4 against ωB97M-V": {"on_each_member's_sign": {"agree": 4, "disagree": 0}, "on_each_pair's_order": {"agree": 4, "disagree": 0, "too_close_to_tell": 2}, "mean_difference": 0.328, "mean_absolute_difference_as_percent_of_the_mean_size": 3.0, "mean_absolute_difference_in_changes_between_members_as_percent_of_their_mean_size": 42.6}, "B2GP-PLYP-D3(BJ) against ωB97M-V": {"on_each_member's_sign": {"agree": 4, "disagree": 0}, "on_each_pair's_order": {"agree": 4, "disagree": 0, "too_close_to_tell": 2}, "mean_difference": 0.178, "mean_absolute_difference_as_percent_of_the_mean_size": 1.6, "mean_absolute_difference_in_changes_between_members_as_percent_of_their_mean_size": 50.5}, "CCSD(T) against ωB97M-V": {"on_each_member's_sign": {"agree": 4, "disagree": 0}, "on_each_pair's_order": {"agree": 5, "disagree": 0, "too_close_to_tell": 1}, "mean_difference": 0.132, "mean_absolute_difference_as_percent_of_the_mean_size": 1.2, "mean_absolute_difference_in_changes_between_members_as_percent_of_their_mean_size": 26.0}}}, {"quantity": "the threshold at 0 K of dissociative attachment, with the electron on what remains, in eV", "methods_and_checks": ["A threshold is the least energy that an electron has to bring for the parts at rest, with no barrier or resonance calculated, and a negative one means that the step gives out energy. Single points in PySCF, in a triple-zeta basis with diffuse functions (quadruple zeta for CCSD(T)), on ωB97X-D3(BJ) structures, with a shared spin–orbit shift and, unless the value is vertical, zero-point energy. A member may never have been made. Each ion has the lowest form that any start reached. Other isomers weren't searched for, and may lie lower. Thresholds of attachment aren't checked against measurements."], "members": [{"member": "e⁻ + MoBr2(CO)2 → MoBr(CO)2⁻ + Br", "ωB97M-V": 1.0, "PBE0-D3(BJ)": 0.98, "r²SCAN-D4": 1.07, "B2GP-PLYP-D3(BJ)": 0.82, "CCSD(T)": 0.79}, {"member": "e⁻ + FeBr2(CO)2 → FeBr(CO)2⁻ + Br", "note": "CCSD(T) is unsure, since its triples move it by 0.68 eV for this value. In ωB97M-V, FeBr(CO)2⁻ is a mixture of spins (⟨S²⟩ is 2.44, against 2.00 for a pure triplet), and no energy is corrected for that.", "ωB97M-V": 0.92, "PBE0-D3(BJ)": 0.61, "r²SCAN-D4": -0.01, "B2GP-PLYP-D3(BJ)": 0.79, "CCSD(T)": 0.6}, {"member": "e⁻ + RuBr2(CO)2 → RuBr(CO)2⁻ + Br", "ωB97M-V": -0.24, "PBE0-D3(BJ)": -0.17, "r²SCAN-D4": -0.12, "B2GP-PLYP-D3(BJ)": -0.66, "CCSD(T)": -0.51}, {"member": "e⁻ + PtBr2(CO)2 → PtBr(CO)2⁻ + Br", "ωB97M-V": -0.32, "PBE0-D3(BJ)": -0.29, "r²SCAN-D4": -0.32, "B2GP-PLYP-D3(BJ)": -0.44, "CCSD(T)": -0.35}], "agreement": {"margin": 0.05, "all methods": {"on_each_member's_sign": {"agree": 3, "disagree": 0, "too_close_to_tell": 1}, "on_each_pair's_order": {"agree": 4, "disagree": 1, "too_close_to_tell": 1}}, "PBE0-D3(BJ) against ωB97M-V": {"on_each_member's_sign": {"agree": 4, "disagree": 0}, "on_each_pair's_order": {"agree": 6, "disagree": 0}, "mean_difference": -0.0575, "mean_absolute_difference_as_percent_of_the_mean_size": 17.3, "mean_absolute_difference_in_changes_between_members_as_percent_of_their_mean_size": 23.2}, "r²SCAN-D4 against ωB97M-V": {"on_each_member's_sign": {"agree": 3, "disagree": 0, "too_close_to_tell": 1}, "on_each_pair's_order": {"agree": 6, "disagree": 0}, "mean_difference": -0.185, "mean_absolute_difference_as_percent_of_the_mean_size": 45.2, "mean_absolute_difference_in_changes_between_members_as_percent_of_their_mean_size": 62.9}, "B2GP-PLYP-D3(BJ) against ωB97M-V": {"on_each_member's_sign": {"agree": 4, "disagree": 0}, "on_each_pair's_order": {"agree": 4, "disagree": 1, "too_close_to_tell": 1}, "mean_difference": -0.213, "mean_absolute_difference_as_percent_of_the_mean_size": 34.3, "mean_absolute_difference_in_changes_between_members_as_percent_of_their_mean_size": 18.6}, "CCSD(T) against ωB97M-V": {"on_each_member's_sign": {"agree": 4, "disagree": 0}, "on_each_pair's_order": {"agree": 5, "disagree": 1}, "mean_difference": -0.208, "mean_absolute_difference_as_percent_of_the_mean_size": 33.5, "mean_absolute_difference_in_changes_between_members_as_percent_of_their_mean_size": 18.2}}}]}